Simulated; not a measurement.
{"formula": "Sc3RuPd2Ge3", "space_group": "Amm2", "property": "electric field gradients and quadrupole couplings", "method": {"name": "r²SCAN", "program": "our DFT code", "known_error": "In our tests on 74 crystals, 83 quadrupole couplings of various elements lay typically 10% from the measured ones, and within 25% four times in five, though small ones can be far off."}, "notes": ["The gradients are for atoms at rest. Vzz is the tensor's principal value of largest size. A coupling is the size of eQVzz/h, for the isotope's tabulated quadrupole moment Q (Stone, IAEA, INDC(NDS)-0833, 2021). A site's number counts its element's sites in the structure's order.", "The gradient at Pd is what is left of large parts that cancel. In our repeats of gradients over 0.3 × 10²¹ V/m² that passed our other checks, our DFT code's and VASP's sizes differed by over a quarter at 3 of 36 sites of Pd and 12 of 55 of Pt."], "caution": "Some of these results are doubtful; see the notes after them.", "values": {"sites": {"Sc1": {"Vzz_1e21_V_per_m2": -0.09, "asymmetry": 0.54, "Vzz_axis": "along c (towards a neighbouring Ge)", "isotope": "45Sc", "quadrupole_coupling_size_MHz": 0.483, "highest_NQR_line_MHz": 0.1}, "Sc2": {"Vzz_1e21_V_per_m2": -0.81, "asymmetry": 0.12, "Vzz_axis": "at 54° to its shortest bond (to Ge)", "isotope": "45Sc", "quadrupole_coupling_size_MHz": 4.29, "highest_NQR_line_MHz": 0.918}, "Ru": {"Vzz_1e21_V_per_m2": -2.99, "asymmetry": 0.9, "isotope": "101Ru", "quadrupole_coupling_size_MHz": 33.3, "highest_NQR_line_MHz": 8.96}, "Pd": {"Vzz_1e21_V_per_m2": 3.74, "asymmetry": 0.84, "isotope": "105Pd", "quadrupole_coupling_size_MHz": 59.7, "highest_NQR_line_MHz": 16.2}, "Ge1": {"Vzz_1e21_V_per_m2": -4.08, "asymmetry": 0.35, "isotope": "73Ge", "quadrupole_coupling_size_MHz": 19.4, "highest_NQR_line_MHz": 3.19}, "Ge2": {"Vzz_1e21_V_per_m2": -6.23, "asymmetry": 0.83, "isotope": "73Ge", "quadrupole_coupling_size_MHz": 29.5, "highest_NQR_line_MHz": 4.63}}}, "structure": {"cell": {"a": 3.861, "b": 11.646, "c": 6.735}, "sites": [["Sc", "2a", 0, 0, 0], ["Sc", "4d", 0, 0.2084, 0.3646], ["Ru", "2b", 0.5, 0, 0.3327], ["Pd", "4e", 0.5, 0.124, 0.6997], ["Ge", "2a", 0, 0, 0.5666], ["Ge", "4e", 0.5, 0.1647, 0.0772]], "relaxed_in": "r²SCAN", "starting_structure": "a calculated one from the Open Quantum Materials Database"}, "ground_state": {"method": "r²SCAN", "program": "our DFT code", "energy_above_hull_meV_per_atom": 9, "magnetic_order": "none"}, "notes_on_the_results": {"notes": ["At Sc1, a coarser mesh of k-points changes the gradient by 16%.", "At Ru, Pd, Ge1 and Ge2, a coarser mesh of k-points may change the gradient by up to a quarter, or by 0.04 × 10²¹ V/m² where it is small.", "Where the asymmetry is near 1, Vzz's sign and axis say little."]}, "run_times": {"this_property": ["Our DFT code, r²SCAN single point with electric field gradients, 2 runs (9 atoms): 22 s (1,200 k-points) and 42 s (2,592 k-points) on 16 vCPUs (AMD EPYC)."]}}